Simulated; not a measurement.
{"formula": "Rh3PtGe2", "space_group": "Pmc2_1", "property": "Bader charges", "method": {"name": "r²SCAN, with Bader's analysis of the density", "program": "our DFT code", "known_error": "In our tests on over 100 crystals, our DFT code's and VASP's mean charges of an element differed by 0.01 e in the median, and by about 0.3 e at most, in perchlorates, where our DFT code's match a calculation with all the electrons."}, "notes": ["Sites are numbered by element in the order of the structure's list, and are given only where an element's atoms differ by 0.05 e or more.", "A Bader charge is not an oxidation state: in a salt it's usually smaller, and in an alloy it also counts how the atoms share the space.", "Our own script averages the atoms' charges, and gives any maximum of the density on a bond between two like atoms of a non-metal or metalloid to those atoms.", "Electrons between the atoms, as in an electride, count as an atom's unless the density has a maximum there.", "The values leave out spin–orbit coupling."], "values": {"mean_charges_e": {"Rh": -0.25, "Pt": -0.45, "Ge": 0.6}, "charges_of_unlike_sites_e": {"Rh1": -0.21, "Rh2": -0.23, "Rh3": -0.31, "Ge1": 0.64, "Ge2": 0.56}, "mean_basin_volumes_Å3": {"Rh": 15.0, "Pt": 17.1, "Ge": 11.6}}, "structure": {"cell": {"a": 4.043, "b": 7.604, "c": 5.559}, "sites": [["Rh", "2a", 0, 0.0483, 0], ["Rh", "2a", 0, 0.3242, 0.3692], ["Rh", "2b", 0.5, 0.1799, 0.6883], ["Pt", "2b", 0.5, 0.4466, 0.0591], ["Ge", "2a", 0, 0.3469, 0.8101], ["Ge", "2b", 0.5, 0.1389, 0.2536]], "relaxed_in": "r²SCAN", "starting_structure": "a calculated one from the Alexandria database"}, "ground_state": {"method": "r²SCAN", "program": "our DFT code", "energy_above_hull_meV_per_atom": 39, "magnetic_order": "none"}, "run_times": {"this_property": ["Our DFT code, r²SCAN single point with Bader charges (12 atoms, 540 k-points): 27 s on 16 vCPUs (AMD EPYC)."]}}